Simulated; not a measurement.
{"material": "amorphous Hf₀.₇Nd₀.₃O₁.₈₅ on 4H-SiC", "family": "amorphous insulators on GaN and silicon carbide", "design": {"channel": "4H-SiC", "host": "Hf", "guest": "Nd", "share": 0.3, "nitrogen": 0}, "what": "one periodic stack of amorphous Hf₀.₇Nd₀.₃O₁.₈₅ and 4H-SiC(0001), with two interfaces", "formula": "Hf23Nd10C120H24O73Si120", "method": "Quenched from the melt with the learned potential PET-MAD, and partly relaxed in r²SCAN (our DFT code) with the channel's inner planes held. The barriers use this stack's line-up, HSE06 edges for the channel, and dielectric-dependent PBE0 edges for the vibrating glass. The channel is two mirrored halves, whose backs are capped with hydrogen and face each other across a gap.", "check_against_measurements": {"summary": "Barriers for holes were compared with 18 photoemission values from three groups, mostly of simple oxides on GaN. A change of insulator within one group's values was 0.63 eV off, against 1.03 eV for predicting no change, but among the metal oxides alone it was hardly better than predicting no change. Barriers for electrons failed the same check (1.6 eV off, no better than no change), and oxynitrides, the interface's own dipole and the other properties are unchecked.", "properties": {"barrier for holes": {"bar": "missed, with an error in a change of 0.63 eV, where 0.5 was allowed and predicting no change gives 1.03", "least_change_taken_as_resolved": "0.65 eV"}}, "failed": {"barrier for electrons": "an error in a change of 1.63 eV, against a bar of 0.50 and 1.60 for predicting no change"}}, "known_limit": "Against 12 measured cases on GaN and SiC, ten of this method's conduction edges were within about 0.8 eV, as often high as low. MgO's was about 3 eV too low, and that of an oxide of Al and Ti 1.5 eV too high. So a change in the barrier for electrons between insulators was no better than predicting none. Where our DFT code holds a lanthanide's 4f shell in the core, it uses pslibrary's PAW files with an added f projector. That projector was set by agreement with VASP, so a repeat in VASP isn't wholly independent.", "caveats": ["The learned potential treated Nd as La. DFT has Nd with its 4f shell in the core, so the edges leave out any 4f levels.", "By our own rule, a cell is partly crystallised if its cations' strongest Bragg peak is over half a perfect crystal's. Glassy ones have 0.15 to 0.4 of it, and some lie between.", "The hybrid's gaps of these glasses can miss those of real films by about 2 eV either way. Silica's is 9.9 eV against a measured 8.9 (Afanas'ev and Stesmans, 2000), and MgO's barriers on GaN are 2.3 eV for holes and 0.1 for electrons, against a measured 1.2 and 2.8 (Supardan and colleagues, 2019)."], "against_photoemission": "This very pair wasn't compared. In the check's HfO₂ on 4H-SiC, the insulator's conduction edge over the channel's valence edge is 0.23 eV above one group's measured value, and the barrier for holes is 0.57 eV above one group's measured value. This design may miss by another amount.", "quench_ps": 13.8, "partly_crystallised": false, "strongest_bragg_peak_of_the_cations": 0.326, "barriers_ev": {"electrons": 0.708, "holes": 1.996}, "r2scan_gap_at_one_k_point_ev": 2.936, "largest_force_left_ev_angstrom": 0.401, "structure_from_learned_potential": {"lattice_angstrom": [[9.228, 5.328, 0.0], [-9.228, 5.328, 0.0], [0.0, 0.0, 44.591]], "sites_fractional": [["Si", 0.9966, 0.5053, 0.6142], ["Si", 0.1696, 0.838, 0.6162], ["Si", 0.0029, 0.0022, 0.6142], ["Si", 0.1719, 0.3375, 0.6146], ["Si", 0.3291, 0.6642, 0.6158], ["Si", 0.3351, 0.1687, 0.615], ["Si", 0.5041, 0.5025, 0.6143], ["Si", 0.6643, 0.8319, 0.6132], ["Si", 0.5044, 0.9989, 0.6164], ["Si", 0.6659, 0.3258, 0.6152], ["Si", 0.8348, 0.674, 0.6133], ["Si", 0.8409, 0.1715, 0.6145], ["C", 0.1662, 0.6697, 0.6013], ["C", 0.3381, 0.0027, 0.6019], ["C", 0.1686, 0.1689, 0.6007], ["C", 0.3367, 0.5026, 0.6006], ["C", 0.4967, 0.8312, 0.6011], ["C", 0.5022, 0.3331, 0.6012], ["C", 0.6673, 0.6682, 0.5994], ["C", 0.8349, 0.0009, 0.6009], ["C", 0.6696, 0.1641, 0.6006], ["C", 0.8283, 0.5003, 0.601], ["C", 0.0039, 0.8366, 0.6001], ["C", 0.0048, 0.3395, 0.6009], ["Si", 0.1668, 0.6675, 0.5585], ["Si", 0.3344, 0.0004, 0.5588], ["Si", 0.167, 0.167, 0.5581], ["Si", 0.3339, 0.5007, 0.5582], ["Si", 0.4988, 0.8329, 0.5584], ["Si", 0.5003, 0.3331, 0.5584], ["Si", 0.6664, 0.6666, 0.5575], ["Si", 0.8336, 0.0002, 0.5582], ["Si", 0.6668, 0.1659, 0.5583], ["Si", 0.832, 0.4997, 0.5582], ["Si", 0.001, 0.8339, 0.558], ["Si", 0.001, 0.3346, 0.5583], ["C", 0.1667, 0.5, 0.5441], ["C", 0.3333, 0.8333, 0.5441], ["C", 0.1667, 1.0, 0.5441], ["C", 0.3333, 0.3333, 0.5441], ["C", 0.5, 0.6667, 0.5441], ["C", 0.5, 0.1667, 0.5441], ["C", 0.6667, 0.5, 0.5441], ["C", 0.8333, 0.8333, 0.5441], ["C", 0.6667, 1.0, 0.5441], ["C", 0.8333, 0.3333, 0.5441], ["C", 0.0, 0.6667, 0.5441], ["C", 0.0, 0.1667, 0.5441], ["Si", 0.1667, 0.5, 0.5016], ["Si", 0.3333, 0.8333, 0.5016], ["Si", 0.1667, 1.0, 0.5016], ["Si", 0.3333, 0.3333, 0.5016], ["Si", 0.5, 0.6667, 0.5016], ["Si", 0.5, 0.1667, 0.5016], ["Si", 0.6667, 0.5, 0.5016], ["Si", 0.8333, 0.8333, 0.5016], ["Si", 0.6667, 1.0, 0.5016], ["Si", 0.8333, 0.3333, 0.5016], ["Si", 0.0, 0.6667, 0.5016], ["Si", 0.0, 0.1667, 0.5016], ["C", 0.1667, 0.6667, 0.4875], ["C", 0.3333, 0.0, 0.4875], ["C", 0.1667, 0.1667, 0.4875], ["C", 0.3333, 0.5, 0.4875], ["C", 0.5, 0.8333, 0.4875], ["C", 0.5, 0.3333, 0.4875], ["C", 0.6667, 0.6667, 0.4875], ["C", 0.8333, 0.0, 0.4875], ["C", 0.6667, 0.1667, 0.4875], ["C", 0.8333, 0.5, 0.4875], ["C", 0.0, 0.8333, 0.4875], ["C", 0.0, 0.3333, 0.4875], ["Si", 0.1667, 0.6667, 0.4452], ["Si", 0.3333, 0.0, 0.4452], ["Si", 0.1667, 0.1667, 0.4452], ["Si", 0.3333, 0.5, 0.4452], ["Si", 0.5, 0.8333, 0.4452], ["Si", 0.5, 0.3333, 0.4452], ["Si", 0.6667, 0.6667, 0.4452], ["Si", 0.8333, 0.0, 0.4452], ["Si", 0.6667, 0.1667, 0.4452], ["Si", 0.8333, 0.5, 0.4452], ["Si", 0.0, 0.8333, 0.4452], ["Si", 0.0, 0.3333, 0.4452], ["C", 1.0, 0.5, 0.4312], ["C", 0.1667, 0.8333, 0.4312], ["C", 0.0, 0.0, 0.4312], ["C", 0.1667, 0.3333, 0.4312], ["C", 0.3333, 0.6667, 0.4312], ["C", 0.3333, 0.1667, 0.4312], ["C", 0.5, 0.5, 0.4312], ["C", 0.6667, 0.8333, 0.4312], ["C", 0.5, 1.0, 0.4312], ["C", 0.6667, 0.3333, 0.4312], ["C", 0.8333, 0.6667, 0.4312], ["C", 0.8333, 0.1667, 0.4312], ["Si", 1.0, 0.5, 0.3887], ["Si", 0.1667, 0.8333, 0.3887], ["Si", 0.0, 0.0, 0.3887], ["Si", 0.1667, 0.3333, 0.3887], ["Si", 0.3333, 0.6667, 0.3887], ["Si", 0.3333, 0.1667, 0.3887], ["Si", 0.5, 0.5, 0.3887], ["Si", 0.6667, 0.8333, 0.3887], ["Si", 0.5, 1.0, 0.3887], ["Si", 0.6667, 0.3333, 0.3887], ["Si", 0.8333, 0.6667, 0.3887], ["Si", 0.8333, 0.1667, 0.3887], ["C", 0.1667, 0.6667, 0.3746], ["C", 0.3333, 0.0, 0.3746], ["C", 0.1667, 0.1667, 0.3746], ["C", 0.3333, 0.5, 0.3746], ["C", 0.5, 0.8333, 0.3746], ["C", 0.5, 0.3333, 0.3746], ["C", 0.6667, 0.6667, 0.3746], ["C", 0.8333, 0.0, 0.3746], ["C", 0.6667, 0.1667, 0.3746], ["C", 0.8333, 0.5, 0.3746], ["C", 0.0, 0.8333, 0.3746], ["C", 0.0, 0.3333, 0.3746], ["H", 0.1667, 0.6667, 0.3506], ["H", 0.3333, 0.0, 0.3506], ["H", 0.1667, 0.1667, 0.3506], ["H", 0.3333, 0.5, 0.3506], ["H", 0.5, 0.8333, 0.3506], ["H", 0.5, 0.3333, 0.3506], ["H", 0.6667, 0.6667, 0.3506], ["H", 0.8333, 0.0, 0.3506], ["H", 0.6667, 0.1667, 0.3506], ["H", 0.8333, 0.5, 0.3506], ["H", 0.0, 0.8333, 0.3506], ["H", 0.0, 0.3333, 0.3506], ["Si", 0.9989, 0.507, 0.0009], ["Si", 0.1683, 0.8381, 0.9998], ["Si", 0.998, 0.0078, 0.9968], ["Si", 0.1661, 0.3342, 0.9989], ["Si", 0.3306, 0.6673, 0.0002], ["Si", 0.332, 0.169, 0.0015], ["Si", 0.496, 0.4976, 0.0009], ["Si", 0.6649, 0.8317, 0.0012], ["Si", 0.4981, 0.9987, 0.0024], ["Si", 0.666, 0.3331, 0.0003], ["Si", 0.8277, 0.6634, 0.9988], ["Si", 0.8249, 0.1614, 0.0005], ["C", 0.1665, 0.6706, 0.0148], ["C", 0.3327, 0.0024, 0.0149], ["C", 0.1649, 0.1687, 0.0139], ["C", 0.3302, 0.4997, 0.0139], ["C", 0.4984, 0.8321, 0.0148], ["C", 0.4997, 0.3339, 0.0145], ["C", 0.6633, 0.6648, 0.0142], ["C", 0.8312, 0.9992, 0.0143], ["C", 0.6639, 0.1664, 0.015], ["C", 0.831, 0.5004, 0.0148], ["C", 0.9976, 0.8362, 0.0113], ["C", 0.997, 0.3335, 0.0121], ["Si", 0.1666, 0.6676, 0.0567], ["Si", 0.3329, 0.0003, 0.0569], ["Si", 0.1659, 0.1668, 0.0562], ["Si", 0.3325, 0.4997, 0.0564], ["Si", 0.4997, 0.8328, 0.0569], ["Si", 0.5002, 0.3337, 0.0567], ["Si", 0.6663, 0.6663, 0.0565], ["Si", 0.8334, 0.9998, 0.0564], ["Si", 0.6665, 0.1669, 0.0569], ["Si", 0.833, 0.5004, 0.0566], ["Si", 0.9994, 0.8341, 0.0552], ["Si", 0.9996, 0.3332, 0.0558], ["C", 0.1667, 0.5, 0.0705], ["C", 0.3333, 0.8333, 0.0705], ["C", 0.1667, 1.0, 0.0705], ["C", 0.3333, 0.3333, 0.0705], ["C", 0.5, 0.6667, 0.0705], ["C", 0.5, 0.1667, 0.0705], ["C", 0.6667, 0.5, 0.0705], ["C", 0.8333, 0.8333, 0.0705], ["C", 0.6667, 1.0, 0.0705], ["C", 0.8333, 0.3333, 0.0705], ["C", 0.0, 0.6667, 0.0705], ["C", 0.0, 0.1667, 0.0705], ["Si", 0.1667, 0.5, 0.1129], ["Si", 0.3333, 0.8333, 0.1129], ["Si", 0.1667, 1.0, 0.1129], ["Si", 0.3333, 0.3333, 0.1129], ["Si", 0.5, 0.6667, 0.1129], ["Si", 0.5, 0.1667, 0.1129], ["Si", 0.6667, 0.5, 0.1129], ["Si", 0.8333, 0.8333, 0.1129], ["Si", 0.6667, 1.0, 0.1129], ["Si", 0.8333, 0.3333, 0.1129], ["Si", 0.0, 0.6667, 0.1129], ["Si", 0.0, 0.1667, 0.1129], ["C", 0.1667, 0.6667, 0.1271], ["C", 0.3333, 0.0, 0.1271], ["C", 0.1667, 0.1667, 0.1271], ["C", 0.3333, 0.5, 0.1271], ["C", 0.5, 0.8333, 0.1271], ["C", 0.5, 0.3333, 0.1271], ["C", 0.6667, 0.6667, 0.1271], ["C", 0.8333, 0.0, 0.1271], ["C", 0.6667, 0.1667, 0.1271], ["C", 0.8333, 0.5, 0.1271], ["C", 0.0, 0.8333, 0.1271], ["C", 0.0, 0.3333, 0.1271], ["Si", 0.1667, 0.6667, 0.1694], ["Si", 0.3333, 0.0, 0.1694], ["Si", 0.1667, 0.1667, 0.1694], ["Si", 0.3333, 0.5, 0.1694], ["Si", 0.5, 0.8333, 0.1694], ["Si", 0.5, 0.3333, 0.1694], ["Si", 0.6667, 0.6667, 0.1694], ["Si", 0.8333, 0.0, 0.1694], ["Si", 0.6667, 0.1667, 0.1694], ["Si", 0.8333, 0.5, 0.1694], ["Si", 0.0, 0.8333, 0.1694], ["Si", 0.0, 0.3333, 0.1694], ["C", 1.0, 0.5, 0.1834], ["C", 0.1667, 0.8333, 0.1834], ["C", 0.0, 0.0, 0.1834], ["C", 0.1667, 0.3333, 0.1834], ["C", 0.3333, 0.6667, 0.1834], ["C", 0.3333, 0.1667, 0.1834], ["C", 0.5, 0.5, 0.1834], ["C", 0.6667, 0.8333, 0.1834], ["C", 0.5, 1.0, 0.1834], ["C", 0.6667, 0.3333, 0.1834], ["C", 0.8333, 0.6667, 0.1834], ["C", 0.8333, 0.1667, 0.1834], ["Si", 1.0, 0.5, 0.2259], ["Si", 0.1667, 0.8333, 0.2259], ["Si", 0.0, 0.0, 0.2259], ["Si", 0.1667, 0.3333, 0.2259], ["Si", 0.3333, 0.6667, 0.2259], ["Si", 0.3333, 0.1667, 0.2259], ["Si", 0.5, 0.5, 0.2259], ["Si", 0.6667, 0.8333, 0.2259], ["Si", 0.5, 1.0, 0.2259], ["Si", 0.6667, 0.3333, 0.2259], ["Si", 0.8333, 0.6667, 0.2259], ["Si", 0.8333, 0.1667, 0.2259], ["C", 0.1667, 0.6667, 0.24], ["C", 0.3333, 0.0, 0.24], ["C", 0.1667, 0.1667, 0.24], ["C", 0.3333, 0.5, 0.24], ["C", 0.5, 0.8333, 0.24], ["C", 0.5, 0.3333, 0.24], ["C", 0.6667, 0.6667, 0.24], ["C", 0.8333, 0.0, 0.24], ["C", 0.6667, 0.1667, 0.24], ["C", 0.8333, 0.5, 0.24], ["C", 0.0, 0.8333, 0.24], ["C", 0.0, 0.3333, 0.24], ["H", 0.1667, 0.6667, 0.264], ["H", 0.3333, 0.0, 0.264], ["H", 0.1667, 0.1667, 0.264], ["H", 0.3333, 0.5, 0.264], ["H", 0.5, 0.8333, 0.264], ["H", 0.5, 0.3333, 0.264], ["H", 0.6667, 0.6667, 0.264], ["H", 0.8333, 0.0, 0.264], ["H", 0.6667, 0.1667, 0.264], ["H", 0.8333, 0.5, 0.264], ["H", 0.0, 0.8333, 0.264], ["H", 0.0, 0.3333, 0.264], ["O", 0.2009, 0.1268, 0.8299], ["O", 0.3211, 0.6665, 0.9639], ["O", 0.3568, 0.1716, 0.9082], ["O", 0.9935, 0.0204, 0.7641], ["Hf", 0.3584, 0.3567, 0.6804], ["Hf", 0.8721, 0.2677, 0.8102], ["O", 0.6576, 0.8239, 0.9641], ["Hf", 0.9978, 0.9956, 0.8086], ["O", 0.9274, 0.3514, 0.9203], ["O", 0.6803, 0.2294, 0.8321], ["O", 0.5812, 0.0656, 0.7198], ["Hf", 0.6944, 0.1403, 0.6801], ["O", 0.1658, 0.6668, 0.8544], ["O", 0.9323, 0.2853, 0.7618], ["O", 0.1897, 0.5524, 0.9027], ["O", 0.8574, 0.1852, 0.6511], ["O", 0.3014, 0.4173, 0.846], ["O", 0.7923, 0.8756, 0.8193], ["O", 0.0229, 0.2032, 0.8114], ["O", 0.6664, 0.3016, 0.6523], ["Hf", 0.4674, 0.1494, 0.7414], ["Nd", 0.091, 0.8062, 0.7461], ["O", 0.7597, 0.988, 0.697], ["O", 0.9929, 0.8722, 0.7041], ["O", 0.4253, 0.7836, 0.8136], ["O", 0.6569, 0.7043, 0.872], ["Nd", 0.4186, 0.3196, 0.8144], ["O", 0.6594, 0.3365, 0.7534], ["O", 0.9817, 0.013, 0.8612], ["O", 0.9978, 0.0434, 0.9615], ["Hf", 0.3655, 0.0304, 0.9357], ["O", 0.9109, 0.4672, 0.7968], ["O", 0.6826, 0.6842, 0.7036], ["Hf", 0.9754, 0.2007, 0.9331], ["O", 0.6737, 0.3323, 0.9638], ["O", 0.9804, 0.5154, 0.6506], ["O", 0.8977, 0.6148, 0.853], ["O", 0.1981, 0.6654, 0.7578], ["O", 0.9948, 0.6364, 0.9113], ["Hf", 0.1779, 0.675, 0.935], ["Nd", 0.0827, 0.4465, 0.6838], ["Nd", 0.4849, 0.7559, 0.6895], ["O", 0.0397, 0.8267, 0.8064], ["O", 0.6592, 0.8211, 0.6498], ["Nd", 0.3814, 0.6514, 0.868], ["O", 0.4259, 0.4977, 0.9087], ["O", 0.5232, 0.9966, 0.6535], ["O", 0.5371, 0.7639, 0.7477], ["O", 0.359, 0.4877, 0.7784], ["O", 0.8328, 0.3172, 0.7054], ["O", 0.0052, 0.9991, 0.6515], ["Hf", 0.8637, 0.622, 0.8069], ["O", 0.9744, 0.3248, 0.8535], ["O", 0.8342, 0.6229, 0.762], ["Nd", 0.1612, 0.8742, 0.8613], ["O", 0.4367, 0.0376, 0.7793], ["O", 0.5119, 0.3512, 0.7066], ["Hf", 0.1768, 0.0072, 0.6812], ["O", 0.1388, 0.2459, 0.9031], ["Hf", 0.6402, 0.9743, 0.9338], ["Hf", 0.118, 0.2413, 0.8556], ["O", 0.4988, 0.9947, 0.9654], ["Hf", 0.318, 0.3146, 0.9302], ["Nd", 0.1648, 0.2685, 0.7508], ["Hf", 0.6903, 0.5317, 0.8678], ["Hf", 0.5796, 0.1916, 0.8725], ["O", 0.7023, 0.5595, 0.9133], ["O", 0.5595, 0.0884, 0.9127], ["Hf", 0.3686, 0.6768, 0.7752], ["O", 0.0022, 0.536, 0.9646], ["O", 0.1687, 0.3309, 0.9612], ["Hf", 0.0007, 0.5006, 0.8781], ["O", 0.8014, 0.6391, 0.9628], ["O", 0.5178, 0.3357, 0.8626], ["O", 0.817, 0.034, 0.9078], ["O", 0.2756, 0.8593, 0.9087], ["O", 0.5371, 0.7861, 0.9132], ["O", 0.5086, 0.4996, 0.6511], ["O", 0.1863, 0.1905, 0.7027], ["Nd", 0.767, 0.5069, 0.6827], ["O", 0.6212, 0.9765, 0.8568], ["Nd", 0.7528, 0.9998, 0.7495], ["Hf", 0.7632, 0.913, 0.863], ["O", 0.8353, 0.696, 0.65], ["Hf", 0.5956, 0.6452, 0.9328], ["Nd", 0.5726, 0.527, 0.7457], ["O", 0.4817, 0.4861, 0.9637], ["Hf", 0.5258, 0.0023, 0.8165], ["O", 0.3673, 0.2533, 0.7618], ["O", 0.1752, 0.859, 0.6526], ["O", 0.1955, 0.8544, 0.9631], ["O", 0.6592, 0.5381, 0.8192], ["O", 0.3148, 0.6539, 0.6528], ["O", 0.2862, 0.998, 0.7176], ["Hf", 0.8183, 0.4746, 0.9344], ["O", 0.3271, 0.1743, 0.6524], ["O", 0.9794, 0.5838, 0.7171], ["O", 0.76, 0.3883, 0.8878], ["O", 0.717, 0.0732, 0.7946], ["Hf", 0.8282, 0.8552, 0.6784], ["O", 0.4048, 0.0353, 0.8483], ["O", 0.187, 0.3463, 0.6515], ["Hf", 0.87, 0.4296, 0.7484], ["O", 0.8025, 0.1379, 0.9638], ["O", 0.3349, 0.1726, 0.9645], ["O", 0.333, 0.4956, 0.7081]]}, "structure_after_r2scan": {"lattice_angstrom": [[9.228, 5.328, 0.0], [-9.228, 5.328, 0.0], [0.0, 0.0, 44.591]], "sites_fractional": [["Si", 0.9966, 0.5044, 0.6144], ["Si", 0.1694, 0.8376, 0.6161], ["Si", 0.002, 0.0007, 0.6144], ["Si", 0.1698, 0.3366, 0.6149], ["Si", 0.3287, 0.6642, 0.6159], ["Si", 0.3342, 0.1681, 0.6153], ["Si", 0.5025, 0.5012, 0.6145], ["Si", 0.6645, 0.8306, 0.613], ["Si", 0.5047, 0.9979, 0.6159], ["Si", 0.666, 0.3259, 0.6149], ["Si", 0.8344, 0.6721, 0.6136], ["Si", 0.8408, 0.1697, 0.6138], ["C", 0.1658, 0.6693, 0.6013], ["C", 0.338, 0.0026, 0.602], ["C", 0.1676, 0.1681, 0.601], ["C", 0.3354, 0.5016, 0.6007], ["C", 0.4972, 0.8303, 0.6009], ["C", 0.5014, 0.3323, 0.6014], ["C", 0.6667, 0.6664, 0.5995], ["C", 0.8346, 0.9994, 0.6006], ["C", 0.6696, 0.1641, 0.6004], ["C", 0.8287, 0.4998, 0.601], ["C", 0.0032, 0.8356, 0.6003], ["C", 0.0041, 0.3389, 0.6007], ["Si", 0.1666, 0.6674, 0.5586], ["Si", 0.3344, 0.0005, 0.5589], ["Si", 0.1668, 0.1668, 0.5584], ["Si", 0.3337, 0.5005, 0.5584], ["Si", 0.4989, 0.8325, 0.5584], ["Si", 0.5002, 0.3328, 0.5585], ["Si", 0.6663, 0.6662, 0.5577], ["Si", 0.8336, 0.9998, 0.5581], ["Si", 0.6668, 0.1659, 0.5582], ["Si", 0.832, 0.4997, 0.5583], ["Si", 0.0008, 0.8337, 0.5582], ["Si", 0.0011, 0.3347, 0.5583], ["C", 0.1667, 0.5, 0.5441], ["C", 0.3333, 0.8333, 0.5441], ["C", 0.1667, 1.0, 0.5441], ["C", 0.3333, 0.3333, 0.5441], ["C", 0.5, 0.6667, 0.5441], ["C", 0.5, 0.1667, 0.5441], ["C", 0.6667, 0.5, 0.5441], ["C", 0.8333, 0.8333, 0.5441], ["C", 0.6667, 1.0, 0.5441], ["C", 0.8333, 0.3333, 0.5441], ["C", 0.0, 0.6667, 0.5441], ["C", 0.0, 0.1667, 0.5441], ["Si", 0.1667, 0.5, 0.5016], ["Si", 0.3333, 0.8333, 0.5016], ["Si", 0.1667, 1.0, 0.5016], ["Si", 0.3333, 0.3333, 0.5016], ["Si", 0.5, 0.6667, 0.5016], ["Si", 0.5, 0.1667, 0.5016], ["Si", 0.6667, 0.5, 0.5016], ["Si", 0.8333, 0.8333, 0.5016], ["Si", 0.6667, 1.0, 0.5016], ["Si", 0.8333, 0.3333, 0.5016], ["Si", 0.0, 0.6667, 0.5016], ["Si", 0.0, 0.1667, 0.5016], ["C", 0.1667, 0.6667, 0.4875], ["C", 0.3333, 0.0, 0.4875], ["C", 0.1667, 0.1667, 0.4875], ["C", 0.3333, 0.5, 0.4875], ["C", 0.5, 0.8333, 0.4875], ["C", 0.5, 0.3333, 0.4875], ["C", 0.6667, 0.6667, 0.4875], ["C", 0.8333, 0.0, 0.4875], ["C", 0.6667, 0.1667, 0.4875], ["C", 0.8333, 0.5, 0.4875], ["C", 0.0, 0.8333, 0.4875], ["C", 0.0, 0.3333, 0.4875], ["Si", 0.1667, 0.6667, 0.4452], ["Si", 0.3333, 0.0, 0.4452], ["Si", 0.1667, 0.1667, 0.4452], ["Si", 0.3333, 0.5, 0.4452], ["Si", 0.5, 0.8333, 0.4452], ["Si", 0.5, 0.3333, 0.4452], ["Si", 0.6667, 0.6667, 0.4452], ["Si", 0.8333, 0.0, 0.4452], ["Si", 0.6667, 0.1667, 0.4452], ["Si", 0.8333, 0.5, 0.4452], ["Si", 0.0, 0.8333, 0.4452], ["Si", 0.0, 0.3333, 0.4452], ["C", 1.0, 0.5, 0.4312], ["C", 0.1667, 0.8333, 0.4312], ["C", 0.0, 0.0, 0.4312], ["C", 0.1667, 0.3333, 0.4312], ["C", 0.3333, 0.6667, 0.4312], ["C", 0.3333, 0.1667, 0.4312], ["C", 0.5, 0.5, 0.4312], ["C", 0.6667, 0.8333, 0.4312], ["C", 0.5, 1.0, 0.4312], ["C", 0.6667, 0.3333, 0.4312], ["C", 0.8333, 0.6667, 0.4312], ["C", 0.8333, 0.1667, 0.4312], ["Si", 1.0, 0.5, 0.3887], ["Si", 0.1667, 0.8333, 0.3887], ["Si", 0.0, 0.0, 0.3887], ["Si", 0.1667, 0.3333, 0.3887], ["Si", 0.3333, 0.6667, 0.3887], ["Si", 0.3333, 0.1667, 0.3887], ["Si", 0.5, 0.5, 0.3887], ["Si", 0.6667, 0.8333, 0.3887], ["Si", 0.5, 1.0, 0.3887], ["Si", 0.6667, 0.3333, 0.3887], ["Si", 0.8333, 0.6667, 0.3887], ["Si", 0.8333, 0.1667, 0.3887], ["C", 0.1667, 0.6667, 0.3746], ["C", 0.3333, 0.0, 0.3746], ["C", 0.1667, 0.1667, 0.3746], ["C", 0.3333, 0.5, 0.3746], ["C", 0.5, 0.8333, 0.3746], ["C", 0.5, 0.3333, 0.3746], ["C", 0.6667, 0.6667, 0.3746], ["C", 0.8333, 0.0, 0.3746], ["C", 0.6667, 0.1667, 0.3746], ["C", 0.8333, 0.5, 0.3746], ["C", 0.0, 0.8333, 0.3746], ["C", 0.0, 0.3333, 0.3746], ["H", 0.1667, 0.6667, 0.3506], ["H", 0.3333, 0.0, 0.3506], ["H", 0.1667, 0.1667, 0.3506], ["H", 0.3333, 0.5, 0.3506], ["H", 0.5, 0.8333, 0.3506], ["H", 0.5, 0.3333, 0.3506], ["H", 0.6667, 0.6667, 0.3506], ["H", 0.8333, 0.0, 0.3506], ["H", 0.6667, 0.1667, 0.3506], ["H", 0.8333, 0.5, 0.3506], ["H", 0.0, 0.8333, 0.3506], ["H", 0.0, 0.3333, 0.3506], ["Si", 0.9983, 0.5036, 0.0008], ["Si", 0.1681, 0.8363, 0.9996], ["Si", 0.9981, 0.0043, 0.9972], ["Si", 0.1681, 0.3321, 0.9987], ["Si", 0.3299, 0.6656, 0.9994], ["Si", 0.3326, 0.1667, 0.001], ["Si", 0.4966, 0.4961, 0.0002], ["Si", 0.6643, 0.8279, 0.001], ["Si", 0.4987, 0.9967, 0.002], ["Si", 0.666, 0.3294, 0.0009], ["Si", 0.8262, 0.6615, 0.9974], ["Si", 0.8259, 0.1593, 0.0003], ["C", 0.1658, 0.6683, 0.0144], ["C", 0.3331, 0.0004, 0.0145], ["C", 0.1656, 0.1663, 0.0137], ["C", 0.331, 0.4989, 0.0134], ["C", 0.4981, 0.8299, 0.0143], ["C", 0.4996, 0.3322, 0.0142], ["C", 0.6635, 0.6624, 0.014], ["C", 0.8308, 0.9965, 0.0141], ["C", 0.6644, 0.1634, 0.0151], ["C", 0.8308, 0.4994, 0.0142], ["C", 0.9968, 0.833, 0.0109], ["C", 0.9979, 0.3314, 0.0118], ["Si", 0.1666, 0.6672, 0.0565], ["Si", 0.3331, 0.0, 0.0567], ["Si", 0.1662, 0.1665, 0.0561], ["Si", 0.3327, 0.4997, 0.0561], ["Si", 0.4995, 0.8323, 0.0566], ["Si", 0.5, 0.3333, 0.0565], ["Si", 0.6663, 0.6657, 0.0563], ["Si", 0.8331, 0.9991, 0.0563], ["Si", 0.6664, 0.166, 0.0569], ["Si", 0.8328, 0.5005, 0.0564], ["Si", 0.9989, 0.8331, 0.0551], ["Si", 0.9997, 0.3327, 0.0557], ["C", 0.1667, 0.5, 0.0705], ["C", 0.3333, 0.8333, 0.0705], ["C", 0.1667, 1.0, 0.0705], ["C", 0.3333, 0.3333, 0.0705], ["C", 0.5, 0.6667, 0.0705], ["C", 0.5, 0.1667, 0.0705], ["C", 0.6667, 0.5, 0.0705], ["C", 0.8333, 0.8333, 0.0705], ["C", 0.6667, 1.0, 0.0705], ["C", 0.8333, 0.3333, 0.0705], ["C", 0.0, 0.6667, 0.0705], ["C", 0.0, 0.1667, 0.0705], ["Si", 0.1667, 0.5, 0.1129], ["Si", 0.3333, 0.8333, 0.1129], ["Si", 0.1667, 1.0, 0.1129], ["Si", 0.3333, 0.3333, 0.1129], ["Si", 0.5, 0.6667, 0.1129], ["Si", 0.5, 0.1667, 0.1129], ["Si", 0.6667, 0.5, 0.1129], ["Si", 0.8333, 0.8333, 0.1129], ["Si", 0.6667, 1.0, 0.1129], ["Si", 0.8333, 0.3333, 0.1129], ["Si", 0.0, 0.6667, 0.1129], ["Si", 0.0, 0.1667, 0.1129], ["C", 0.1667, 0.6667, 0.1271], ["C", 0.3333, 0.0, 0.1271], ["C", 0.1667, 0.1667, 0.1271], ["C", 0.3333, 0.5, 0.1271], ["C", 0.5, 0.8333, 0.1271], ["C", 0.5, 0.3333, 0.1271], ["C", 0.6667, 0.6667, 0.1271], ["C", 0.8333, 0.0, 0.1271], ["C", 0.6667, 0.1667, 0.1271], ["C", 0.8333, 0.5, 0.1271], ["C", 0.0, 0.8333, 0.1271], ["C", 0.0, 0.3333, 0.1271], ["Si", 0.1667, 0.6667, 0.1694], ["Si", 0.3333, 0.0, 0.1694], ["Si", 0.1667, 0.1667, 0.1694], ["Si", 0.3333, 0.5, 0.1694], ["Si", 0.5, 0.8333, 0.1694], ["Si", 0.5, 0.3333, 0.1694], ["Si", 0.6667, 0.6667, 0.1694], ["Si", 0.8333, 0.0, 0.1694], ["Si", 0.6667, 0.1667, 0.1694], ["Si", 0.8333, 0.5, 0.1694], ["Si", 0.0, 0.8333, 0.1694], ["Si", 0.0, 0.3333, 0.1694], ["C", 1.0, 0.5, 0.1834], ["C", 0.1667, 0.8333, 0.1834], ["C", 0.0, 0.0, 0.1834], ["C", 0.1667, 0.3333, 0.1834], ["C", 0.3333, 0.6667, 0.1834], ["C", 0.3333, 0.1667, 0.1834], ["C", 0.5, 0.5, 0.1834], ["C", 0.6667, 0.8333, 0.1834], ["C", 0.5, 1.0, 0.1834], ["C", 0.6667, 0.3333, 0.1834], ["C", 0.8333, 0.6667, 0.1834], ["C", 0.8333, 0.1667, 0.1834], ["Si", 1.0, 0.5, 0.2259], ["Si", 0.1667, 0.8333, 0.2259], ["Si", 0.0, 0.0, 0.2259], ["Si", 0.1667, 0.3333, 0.2259], ["Si", 0.3333, 0.6667, 0.2259], ["Si", 0.3333, 0.1667, 0.2259], ["Si", 0.5, 0.5, 0.2259], ["Si", 0.6667, 0.8333, 0.2259], ["Si", 0.5, 1.0, 0.2259], ["Si", 0.6667, 0.3333, 0.2259], ["Si", 0.8333, 0.6667, 0.2259], ["Si", 0.8333, 0.1667, 0.2259], ["C", 0.1667, 0.6667, 0.24], ["C", 0.3333, 0.0, 0.24], ["C", 0.1667, 0.1667, 0.24], ["C", 0.3333, 0.5, 0.24], ["C", 0.5, 0.8333, 0.24], ["C", 0.5, 0.3333, 0.24], ["C", 0.6667, 0.6667, 0.24], ["C", 0.8333, 0.0, 0.24], ["C", 0.6667, 0.1667, 0.24], ["C", 0.8333, 0.5, 0.24], ["C", 0.0, 0.8333, 0.24], ["C", 0.0, 0.3333, 0.24], ["H", 0.1667, 0.6667, 0.264], ["H", 0.3333, 0.0, 0.264], ["H", 0.1667, 0.1667, 0.264], ["H", 0.3333, 0.5, 0.264], ["H", 0.5, 0.8333, 0.264], ["H", 0.5, 0.3333, 0.264], ["H", 0.6667, 0.6667, 0.264], ["H", 0.8333, 0.0, 0.264], ["H", 0.6667, 0.1667, 0.264], ["H", 0.8333, 0.5, 0.264], ["H", 0.0, 0.8333, 0.264], ["H", 0.0, 0.3333, 0.264], ["O", 0.2067, 0.1146, 0.8347], ["O", 0.3184, 0.668, 0.963], ["O", 0.3748, 0.1766, 0.9078], ["O", 0.9948, 0.9996, 0.7656], ["Hf", 0.3522, 0.3565, 0.6809], ["Hf", 0.8904, 0.2587, 0.81], ["O", 0.6573, 0.8158, 0.9637], ["Hf", 0.9981, 0.9876, 0.8106], ["O", 0.9345, 0.3384, 0.9195], ["O", 0.6984, 0.1831, 0.8355], ["O", 0.5767, 0.0727, 0.7163], ["Hf", 0.6992, 0.1441, 0.6781], ["O", 0.1821, 0.6613, 0.8531], ["O", 0.9178, 0.269, 0.7617], ["O", 0.1968, 0.5586, 0.9031], ["O", 0.8589, 0.1798, 0.6502], ["O", 0.3159, 0.4249, 0.8458], ["O", 0.8237, 0.8073, 0.8261], ["O", 0.062, 0.2174, 0.808], ["O", 0.6679, 0.3027, 0.6521], ["Hf", 0.4695, 0.148, 0.7423], ["Nd", 0.0751, 0.8054, 0.7473], ["O", 0.7535, 0.98, 0.6977], ["O", 0.9941, 0.8695, 0.7043], ["O", 0.4155, 0.7594, 0.808], ["O", 0.7337, 0.7014, 0.8872], ["Nd", 0.4172, 0.3283, 0.8149], ["O", 0.6611, 0.3439, 0.7513], ["O", 0.9634, 0.0344, 0.8571], ["O", 0.9973, 0.0349, 0.9614], ["Hf", 0.3676, 0.0273, 0.9351], ["O", 0.894, 0.4508, 0.7985], ["O", 0.6826, 0.6741, 0.7029], ["Hf", 0.9883, 0.1933, 0.9339], ["O", 0.6753, 0.3193, 0.9648], ["O", 0.9797, 0.5117, 0.6508], ["O", 0.911, 0.6042, 0.8531], ["O", 0.1701, 0.6398, 0.7571], ["O", 0.9815, 0.6152, 0.9111], ["Hf", 0.1703, 0.674, 0.9352], ["Nd", 0.0854, 0.4492, 0.6844], ["Nd", 0.4908, 0.7494, 0.6878], ["O", 0.0648, 0.8332, 0.8056], ["O", 0.6631, 0.8199, 0.6497], ["Nd", 0.3871, 0.6481, 0.8688], ["O", 0.4398, 0.5056, 0.9069], ["O", 0.5263, 0.9957, 0.6527], ["O", 0.5233, 0.7652, 0.744], ["O", 0.3648, 0.4748, 0.7739], ["O", 0.8417, 0.3165, 0.7047], ["O", 0.0036, 0.9955, 0.6518], ["Hf", 0.8617, 0.6379, 0.8102], ["O", 0.9979, 0.3308, 0.8517], ["O", 0.8322, 0.6267, 0.765], ["Nd", 0.1829, 0.8701, 0.8567], ["O", 0.5073, 0.0374, 0.7755], ["O", 0.5023, 0.3503, 0.7085], ["Hf", 0.1786, 0.0037, 0.682], ["O", 0.1525, 0.2435, 0.9032], ["Hf", 0.6454, 0.9661, 0.935], ["Hf", 0.1329, 0.2443, 0.8563], ["O", 0.5008, 0.9914, 0.9647], ["Hf", 0.339, 0.3235, 0.9298], ["Nd", 0.157, 0.2372, 0.753], ["Hf", 0.7019, 0.5082, 0.8702], ["Hf", 0.579, 0.1745, 0.8714], ["O", 0.6589, 0.4744, 0.9161], ["O", 0.558, 0.0676, 0.9108], ["Hf", 0.3516, 0.6554, 0.7703], ["O", 0.9994, 0.5275, 0.9643], ["O", 0.1756, 0.3273, 0.961], ["Hf", 0.0138, 0.4996, 0.8768], ["O", 0.797, 0.6402, 0.9609], ["O", 0.5232, 0.3147, 0.8597], ["O", 0.8254, 0.03, 0.9085], ["O", 0.2626, 0.8579, 0.9074], ["O", 0.5735, 0.7907, 0.9093], ["O", 0.5035, 0.4964, 0.6514], ["O", 0.1829, 0.1876, 0.7035], ["Nd", 0.7706, 0.5036, 0.6827], ["O", 0.6001, 0.8795, 0.8525], ["Nd", 0.7167, 0.0168, 0.7479], ["Hf", 0.7674, 0.8886, 0.8713], ["O", 0.8339, 0.69, 0.6504], ["Hf", 0.6263, 0.6394, 0.9313], ["Nd", 0.5841, 0.5337, 0.7446], ["O", 0.4865, 0.4864, 0.9629], ["Hf", 0.553, 0.9723, 0.8162], ["O", 0.3502, 0.2104, 0.7678], ["O", 0.1754, 0.8592, 0.6526], ["O", 0.1944, 0.8525, 0.9627], ["O", 0.6557, 0.5234, 0.8236], ["O", 0.3147, 0.656, 0.6526], ["O", 0.2825, 0.9932, 0.7197], ["Hf", 0.817, 0.4392, 0.9335], ["O", 0.3252, 0.174, 0.6529], ["O", 0.9612, 0.5843, 0.7177], ["O", 0.7706, 0.3664, 0.8843], ["O", 0.7601, 0.0376, 0.7997], ["Hf", 0.8299, 0.8538, 0.6791], ["O", 0.4232, 0.0059, 0.8462], ["O", 0.1806, 0.3452, 0.6518], ["Hf", 0.8747, 0.4354, 0.7512], ["O", 0.8084, 0.1365, 0.9633], ["O", 0.3374, 0.1691, 0.9639], ["O", 0.3267, 0.5028, 0.7059]]}, "definitions": "The barrier for holes is the channel's valence edge less the insulator's, and that for electrons is the insulator's conduction edge less the channel's. By our own rule, the glass's valence edge passes over one filled level for every 20 anions, which in oxides usually puts it 0.2 to 0.7 eV under the highest, and with nitrogen can put it further. Its conduction edge passes over up to as many empty levels that are spread over fewer than ten atoms.", "run_times": ["r²SCAN and HSE06 on the channel's crystal in our DFT code (8 atoms): 8 s on 16 vCPUs (Intel Xeon).", "melt, quench and vibrations of the glass with PET-MAD, 6 runs (97 atoms): 1,496 to 2,676 s each on 4 vCPUs (AMD EPYC).", "r²SCAN relaxation of the glass in our DFT code, 6 runs (97 atoms): 206 to 702 s each on 16 vCPUs (AMD EPYC, Intel Xeon).", "levels of the glass in our DFT code, once with HSE06 and twice with dielectric-dependent PBE0, 6 runs (97 atoms): 371 to 950 s each on 16 vCPUs (AMD EPYC, Intel Xeon).", "melt and quench of the insulator on the channel with PET-MAD, 10 runs (274 atoms): 667 to 1,677 s each on 16 vCPUs (AMD EPYC, Intel Xeon).", "r²SCAN relaxation of the stack in our DFT code, 10 runs (370 atoms): 301 to 1,087 s each on 16 vCPUs (AMD EPYC, Intel Xeon)."]}